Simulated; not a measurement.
{"formula": "Ag2RhV2S6", "space_group": "P-1", "property": "electric field gradients and quadrupole couplings", "method": {"name": "r²SCAN", "program": "dft", "known_error": "In our tests on 74 crystals, none a known magnet or with a U, 83 quadrupole couplings lay typically 10% from the measured ones, but small ones can be far off, and in four salts with nearly degenerate d orbitals Fe's Mössbauer splittings were mostly 1.6 to 3 times too large."}, "notes": ["The gradients are for atoms at rest. Vzz is the tensor's principal value of largest size. A coupling is the size of eQVzz/h, for the isotope's tabulated quadrupole moment Q (Stone, IAEA, INDC(NDS)-0833, 2021). A site's number counts its element's sites in the structure's order.", "The gradients are those of the magnetic state, whose order, uneven filling of the orbitals or slight distortion can give a site a gradient or an asymmetry that the structure's symmetry forbids. Where it makes a site's atoms differ, the largest is given. An NQR line leaves out the hyperfine field of that order, which would split it.", "The remaining notes are on the crystal's structure and ground state.", "r²SCAN can choose the wrong magnetic order, or give one to a crystal that really has none."], "caution": "Some of these results are doubtful; see the notes after them.", "values": {"sites": {"Ag": {"Vzz_1e21_V_per_m2": -20.8, "asymmetry": 0.04}, "Rh": {"Vzz_1e21_V_per_m2": -7.62, "asymmetry": 0.75}, "V": {"Vzz_1e21_V_per_m2": 4.11, "asymmetry": 0.42, "Vzz_axis": "at 26° to its shortest bond (to S)", "isotope": "51V", "quadrupole_coupling_size_MHz": 5.16, "highest_NQR_line_MHz": 1.09}, "S1": {"Vzz_1e21_V_per_m2": 9.79, "asymmetry": 0.42, "isotope": "33S", "quadrupole_coupling_size_MHz": 16.4, "highest_NQR_line_MHz": 8.45}, "S2": {"Vzz_1e21_V_per_m2": 4.92, "asymmetry": 0.95, "isotope": "33S", "quadrupole_coupling_size_MHz": 8.26, "highest_NQR_line_MHz": 4.71}, "S3": {"Vzz_1e21_V_per_m2": 7.41, "asymmetry": 0.67, "isotope": "33S", "quadrupole_coupling_size_MHz": 12.4, "highest_NQR_line_MHz": 6.67}}}, "structure": {"cell": {"a": 5.783, "b": 5.862, "c": 7.416, "alpha": 77.59, "beta": 86.8, "gamma": 63.38}, "sites": [["Ag", "2i", 0.3134, 0.844, 0.5082], ["Rh", "1a", 0, 0, 0], ["V", "2i", 0.2836, 0.3341, 0.9956], ["S", "2i", 0.0298, 0.6026, 0.2047], ["S", "2i", 0.3247, 0.7204, 0.8338], ["S", "2i", 0.3578, 0.9326, 0.1849]], "relaxed_in": "r²SCAN", "starting_structure": "a calculated one from the Alexandria database"}, "ground_state": {"method": "r²SCAN", "program": "dft", "energy_above_hull_meV_per_atom": 21, "magnetic_order": "antiferromagnetic"}, "notes_on_the_results": {"notes": ["By Löwdin's projections, V's d orbitals hold 3.67 electrons, and dxy + dx²−y² − (dxz + dyz)/2 − dz² is +0.30, with z along the axis of Vzz. These counts move charge from anions to cations, so they compare only between sites with like neighbours, and to about 0.03 electron. A positive imbalance makes Vzz more positive, but uneven p orbitals, which aren't counted, often outweigh it.", "Where the asymmetry is near 1, Vzz's sign and axis say little.", "The remaining notes are on the crystal's structure and ground state.", "The crystal's relaxation began in space group C2/m with 11 atoms in the primitive cell, and didn't keep that symmetry.", "Against the structure on which the magnetic orders were first compared, the lowest one's relaxation strains the crystal by up to 4.3% and shifts atoms by up to 0.15 Å.", "Without a U, the gap in r²SCAN of a compound with moments on an open d shell can be several times too narrow."]}, "run_times": {"this_property": ["r²SCAN single point with electric field gradients (22 atoms, 300 k-points, spin-polarised): 2.6 min on 16 vCPUs (AMD EPYC).", "r²SCAN single point (22 atoms, 300 k-points, spin-polarised): 4.1 min on 16 vCPUs (AMD EPYC).", "Together these used 1.8 vCPU-hours."]}}